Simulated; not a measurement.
{"formula": "Cs3US4", "space_group": "Cmmm", "property": "band gap", "method": {"name": "HSE06, without phonons or spin–orbit coupling", "program": "dft", "known_error": "We have no test on such magnets, and in our tests on four magnetic dioxides of actinides HSE06 missed the measured gap by 0.3 eV on average."}, "notes": ["Whether the gap is direct is judged in the zone of the magnetic cell, which is twice as large as the crystal's primitive cell and folds its bands.", "Spin–orbit coupling, which is left out, splits a partly filled f shell, and may change this gap markedly.", "The remaining notes are on the crystal's structure and ground state.", "A partly filled 5f shell has several states in r²SCAN, and a calculation can end in one that is up to 0.1 eV per atom above the lowest, with another gap and another ranking of the magnetic orders.", "The ground state's moments on uranium are the spins alone, without the orbital moments that spin–orbit coupling brings. The real moments on uranium, and their order, may be quite different, or they may vanish.", "r²SCAN puts the filled 5f levels of uranium too high and the empty ones too low, so the real gap may be much wider than r²SCAN's.", "r²SCAN+rVV10 can choose the wrong magnetic order, or give one to a crystal that really has none."], "caution": "The crystal's structure or ground state is in some doubt; see the notes after the results.", "values": {"band_gap_eV": 2.18, "gap_type": "indirect", "least_direct_gap_eV": 2.3, "band_gap_with_spin_orbit_eV": null}, "structure": {"cell": {"a": 9.532, "b": 13.69, "c": 4.248}, "sites": [["Cs", "2a", 0, 0, 0], ["Cs", "4f", 0.25, 0.25, 0.5], ["U", "2b", 0.5, 0, 0], ["S", "4h", 0.3133, 0, 0.5], ["S", "4i", 0, 0.3173, 0]], "relaxed_in": "r²SCAN+rVV10", "starting_structure": "a calculated one from the Alexandria database"}, "ground_state": {"method": "r²SCAN+rVV10", "program": "dft", "energy_above_hull_meV_per_atom": 53, "band_gap_eV": 1.13, "band_gap_with_spin_orbit_eV": 0.83, "magnetic_order": "antiferromagnetic"}, "notes_on_the_results": {"notes": ["HSE06 with spin–orbit coupling isn't set up here for magnets. The change that the coupling makes in r²SCAN+rVV10 would leave a gap of 1.88 eV, but what it does to this partly filled shell there needn't hold in HSE06.", "The remaining notes are on the crystal's structure and ground state.", "The crystal lies 53 meV per atom above another structure of this formula, one built by analogy with a form of K₃US₄, in space group P2/c."]}, "run_times": {"this_property": ["HSE06 single point with band energies (16 atoms, 3×3×3 k-mesh, bands at 6 k-points, spin-polarised): 12 min on 16 vCPUs (AMD EPYC).", "HSE06 single point with band energies (16 atoms, 3×3×3 k-mesh, bands at 6 k-points, spin-polarised): 5.5 min on 32 vCPUs (Intel Xeon).", "PBEsol+U single point, 2 runs (16 atoms, 8 k-points, spin-polarised): 10 s each on 4 vCPUs (AMD EPYC).", "PBEsol+U search for the lowest filling of the orbitals (16 atoms, 8 k-points, spin-polarised, light settings): 12 s on 4 vCPUs (AMD EPYC).", "Together these used 6.0 vCPU-hours."]}}